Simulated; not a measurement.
{"formula": "BaAg2AsSe4", "space_group": "I222", "property": "orbital make-up of the electronic states", "method": {"name": "r²SCAN+rVV10, with Löwdin's projections of the states", "program": "our DFT code", "known_error": "In our tests on 61 crystals, our DFT code and VASP agreed within 0.05 eV on a centre and 1 point on a share nine times in ten, but another choice of orbitals often changes a share by 10 to 60% of itself, and typically moves a centre by 0.1 eV, or by 0.3 for an early metal's d and 0.7 for a metal's p."}, "notes": ["Our DFT code projects the states on free atoms' orbitals, made orthogonal by Löwdin's method, and our own script averages over energy, so counts and shares are approximate.", "A shell's centre is the mean energy of the middle 80% of its filled states, over all its element's atoms, and its marks are the means around their 10% and 90% points. Its count includes its share of the bonds, so a formally empty shell has one too.", "Energies are from the Fermi level, and states are counted down to −12 eV, or −17 for Ba 5p, As 4s, As 4p and Se 4p. A shell may have gaps between its marks, so its centre is a mean and needn't be a level. Weight in a distant band can pull a mark far out, and the centre too.", "Densities of states are of both spins, and are converged to about 5%, except beside narrow peaks and in dips. Those at the Fermi level are averaged over about 0.1 eV, so beside a steep edge they take in its tail.", "The rest of the states lies in shells that aren't named, such as most elements' outer s, or in no orbital, as between the atoms. Most metals' empty p shells aren't projected on, so their neighbours' counts and shares take in part of that weight.", "The empty d shell of Ba is projected on for the shares, and not for the counts.", "The d shell of Ba is wide enough to take in part of the neighbours' states, so its weight at the Fermi level can be too high.", "These states are calculated without spin–orbit coupling, which would split Ba 5p and Se 4p."], "values": {"filled_shells": {"Ag 4d": {"electrons_per_atom": 9.8, "centre_eV": -4.27, "lower_mark_eV": -5.3, "upper_mark_eV": -2.8}, "Ba 5p": {"electrons_per_atom": 6.0, "centre_eV": -13.45, "lower_mark_eV": -14.1, "upper_mark_eV": -12.9}, "As 4s": {"electrons_per_atom": 1.8, "centre_eV": -11.72, "lower_mark_eV": -15.3, "upper_mark_eV": -3.3}, "As 4p": {"electrons_per_atom": 2.8, "centre_eV": null, "lower_mark_eV": null, "upper_mark_eV": -3.2}, "Se 4p": {"electrons_per_atom": 4.7, "centre_eV": -3.25, "lower_mark_eV": -5.9, "upper_mark_eV": -1.2}}, "states_at_the_fermi_level_per_eV_per_atom": 0.51, "mean_states_per_eV_per_atom_in_ranges_from_the_fermi_level": {"−1.5 to 0 eV": 0.26, "−0.3 to 0 eV": 0.42, "0 to 0.3 eV": 0.41, "0 to 1.5 eV": 0.12}, "shares_at_the_fermi_level_percent": {"Se 4p": 69, "As 4s": 15, "Ag 4d": 5, "Ba 5d": 4, "As 4p": 1, "the rest": 6}, "states_at_the_fermi_level_per_eV_per_atom_of_its_element": {"Ag 4d": 0.1, "Ba 5d": 0.15, "As 4s": 0.63, "As 4p": 0.037, "Se 4p": 0.71}}, "structure": {"cell": {"a": 6.982, "b": 7.41, "c": 8.281}, "sites": [["Ag", "4i", 0, 0, 0.3199], ["Ba", "2b", 0.5, 0, 0], ["As", "2d", 0, 0.5, 0], ["Se", "8k", 0.1975, 0.3018, 0.1724]], "relaxed_in": "r²SCAN+rVV10", "starting_structure": "a calculated one from the Alexandria database"}, "ground_state": {"method": "r²SCAN+rVV10", "program": "our DFT code", "energy_above_hull_meV_per_atom": 86, "magnetic_order": "none"}, "notes_on_the_results": {"notes": ["Part of As 4p lies far down, among the s bands, which pull its lower mark down to −13.2 eV, and can pull its centre too, which comes out at −5.76 eV, so neither is given as a value.", "Within 1.5 eV of the Fermi level the density of states, per eV and atom and averaged over about 0.1 eV, is highest (0.58) at the upper end of that range. Unaveraged, it is under 0.002, as in a gap or a very light band, from about +0.38 to +1.28 eV."]}, "run_times": {"this_property": ["Our DFT code, r²SCAN+rVV10 single point with density of states, 2 runs (8 atoms, 7×7×7 k-mesh, 13×13×13 k-mesh for the density of states): 58 to 59 s each on 16 vCPUs (AMD EPYC).", "Of these, the runs added for the analysis of the shells (methods run: r²SCAN+rVV10) used 15 vCPU-minutes.", "Of these, the runs added for the analysis of the Fermi level (methods run: r²SCAN+rVV10) used 16 vCPU-minutes.", "A calculation may also rest on runs that weren't added for it."]}}